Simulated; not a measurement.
{"formula": "Cu3NbSe4", "space_group": "P-43m", "property": "relaxed structure and ground state", "method": {"name": "r²SCAN+rVV10", "program": "dft", "in_general": "The crystal is relaxed with density functional theory in a plane-wave PAW code, using r²SCAN+rVV10, with spin. That is r²SCAN, a meta-GGA functional, with the nonlocal rVV10 term for dispersion forces. DFT starts from a learned potential's guess (PET-MAD or PET-OMat) where that lies near the starting structure, and from the starting structure too where the guess goes far. A few collinear magnetic orders are tried wherever a moment survives, and the relaxation keeps the starting symmetry unless such an order lowers it. All this is at 0 K, for perfectly ordered crystals, without zero-point energy, spin–orbit coupling or a Hubbard U."}, "structure": {"cell": {"a": 5.612}, "sites": [["Cu", "3c", 0, 0.5, 0.5], ["Nb", "1b", 0.5, 0.5, 0.5], ["Se", "4e", 0.248, 0.248, 0.248]], "relaxed_in": "r²SCAN+rVV10", "starting_structure": "a calculated one from the Materials Project", "before_relaxation": {"space_group": "P-43m", "cell": {"a": 5.665}, "sites": [["Cu", "3c", 0, 0.5, 0.5], ["Nb", "1b", 0.5, 0.5, 0.5], ["Se", "4e", 0.2499, 0.2499, 0.2499]]}}, "values": {"volume_Å3_per_atom": 22.09, "density_g_per_cm3": 5.63, "formation_energy_eV_per_atom": -0.578, "cohesive_energy_eV_per_atom": 4.32, "band_gap_eV": 1.51, "least_direct_gap_eV": 1.94, "magnetic_order": "none"}, "notes_on_the_results": {"notes": ["Relaxed Cu₃NbSe₄: space group P-43m, 8 atoms in the primitive cell, 22.09 Å³ per atom, 5.63 g/cm³", "Neighbours: Cu has 4 Se at 2.44 Å and 2 Nb at 2.81 Å [CuSe₄ tetrahedron]. Nb has 4 Se at 2.45 Å and 6 Cu at 2.81 Å [NbSe₄ tetrahedron]. Se has 3 Cu at 2.44 Å and 1 Nb at 2.45 Å. The shortest Cu–Cu distance is 3.97 Å.", "Formation energy: −0.578 eV per atom, from fcc Cu (space group Fm-3m), bcc Nb (space group Im-3m) and trigonal Se (space group P3_121).", "Magnetism: no moments survive from a start with parallel spins.", "Band gap (r²SCAN+rVV10): 1.51 eV, indirect, from R to X. The least direct gap is 1.94 eV, at X."]}, "run_times": {"this_calculation": ["r²SCAN+rVV10 single point, 2 runs (8 atoms): 7 s (54 k-points, spin-polarised) and 8 s (256 k-points) on 4 vCPUs (Intel Xeon 6975P-C).", "r²SCAN+rVV10 relaxation (8 atoms, 54 k-points, 5 steps): 7 s on 4 vCPUs (AMD EPYC).", "r²SCAN+rVV10 single point with band energies, 3 runs (8 atoms, 54 k-points): from 4 s (bands at 7 k-points) to 12 s (bands at 36 k-points) on 4 vCPUs, summing to 25 s.", "Together these used 3.1 vCPU-minutes."]}}